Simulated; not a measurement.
{"formula": "La3TiSe6", "space_group": "Cmc2_1", "property": "band gap and magnetic moments under pressure", "method": {"name": "r²SCAN+rVV10, from cells of slightly less and more volume with the shape and atoms relaxed, at 0 K", "program": "dft", "known_error": "In our tests of r²SCAN on nine mostly stiff crystals without moments, the gap's dE/d ln V was on average 1.0 eV from the measured one and its dE/dP 7 meV per GPa, though a soft crystal's error per GPa can be many times that, and those tests say nothing of a magnet's slopes."}, "notes": ["The remaining notes are on the crystal's structure and ground state.", "Without a U, the gap in r²SCAN+rVV10 of a compound with moments on an open d shell can be several times too narrow.", "r²SCAN+rVV10 can choose the wrong magnetic order, or give one to a crystal that really has none."], "caution": "Some of these results are doubtful; see the notes after them.", "values": {"gap_slope_with_pressure_meV_per_GPa": -1.3, "gap_slope_with_log_volume_eV": 0.07, "least_direct_gap_slope_with_log_volume_eV": 0.97, "log_moment_slope_with_log_volume": 0.18, "hydrostatic_bulk_modulus_GPa": 51.7}, "structure": {"cell": {"a": 11.615, "b": 14.354, "c": 7.078}, "sites": [["La", "4a", 0, 0.101, 0], ["La", "8b", 0.183, 0.4004, 0.0823], ["Ti", "4a", 0, 0.301, 0.6223], ["Se", "4a", 0, 0.2787, 0.2742], ["Se", "4a", 0, 0.4603, 0.7713], ["Se", "8b", 0.1619, 0.0271, 0.2915], ["Se", "8b", 0.1655, 0.2369, 0.7941]], "relaxed_in": "r²SCAN+rVV10", "starting_structure": "a calculated one from the Alexandria database"}, "ground_state": {"method": "r²SCAN+rVV10", "program": "dft", "energy_above_hull_meV_per_atom": 106, "band_gap_eV": 0.43, "magnetic_order": "ferromagnetic", "kind_of_order_is_decided_in_this_method": false}, "notes_on_the_results": {"notes": ["With 2% less and more volume (steps of 0.02 in ln V), and the shape and atoms relaxed, in the same magnetic order, the pressure changes by +1.08 and −0.99 GPa, which is a bulk modulus of 51.7 GPa. Each 1% of volume changes a by 0.28%, b by 0.44% and c by 0.28%.", "The r²SCAN+rVV10 gap changes by −2 meV when squeezed and by +1 meV when stretched, so dE/d ln V is 0.07 eV and dE/dP is −1.3 meV per GPa.", "The least direct gap changes by −20 meV when squeezed and by +19 meV when stretched, so its dE/d ln V is 0.97 eV and its dE/dP is −18.7 meV per GPa.", "The integral of the spin density's size, which is 0.12 μB per atom, changes by −0.35% when squeezed and by +0.39% when stretched, so d ln m/d ln V is 0.18. The net moment doesn't change.", "Its elastic constants didn't settle whether the structure is mechanically stable, and these results are for it with its symmetry kept.", "A slope of under 1 eV in the volume is within the method's error, so even its sign is unsure.", "The remaining notes are on the crystal's structure and ground state.", "The magnetic order is undecided, since an order that lay near or below parallel spins in rougher runs has no final run on this structure.", "A distortion to a lower symmetry shifts atoms by up to 0.06 Å, which is averaged out in the structure that is given."]}, "run_times": {"this_property": ["r²SCAN+rVV10 relaxation in a fixed cell, 7 runs (40 atoms, 36 k-points, spin-polarised): from 7.9 min (3 steps) to 13 min (5 steps) on 16 vCPUs (Intel Xeon), summing to 73 min.", "r²SCAN+rVV10 single point, 3 runs (20 atoms, 64 k-points, spin-polarised): 49 to 97 s each on 16 vCPUs, summing to 3.9 min.", "r²SCAN+rVV10 single point with band energies, 3 runs (20 atoms, 64 k-points, spin-polarised): from 1.9 min to 4.1 min (both of those: bands at 42 k-points) on 16 vCPUs (Intel Xeon), summing to 8.7 min.", "Together these used 23 vCPU-hours."]}}